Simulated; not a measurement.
{"formula": "Al4TiO8", "space_group": "C2/m", "property": "shifts of the vibrations at Γ with pressure", "method": {"name": "harmonic modes at Γ, from force constants by perturbation theory in r²SCAN, in cells with 2% less and more volume, with the shape and atoms relaxed", "program": "The DFT code, with our own scripts for the modes and their slopes", "known_error": "In our tests on 14 insulators without moments, half of 62 measured slopes, all under 10 cm⁻¹ per GPa, were met within 0.4, and nine in ten within 1.1."}, "notes": ["A Grüneisen parameter is −d ln ν/d ln V, and a slope is that times the frequency over the bulk modulus, both at zero pressure and 0 K.", "In our tests, two codes' Grüneisen parameters differed by up to 0.15 for lines above 170 cm⁻¹, and mostly by up to 0.4 for those from 90 to 150, and none under 90 was compared. For a line near 90 cm⁻¹ that pressure softens fast, they were −5.9 and −4.4.", "Polar modes are taken at their transverse frequencies.", "The cell's angles change too, so the axes' changes needn't add up to the volume's.", "The remaining notes are on the crystal's structure and ground state.", "The gap in r²SCAN is typically 20 to 30% too narrow, by our tests."], "values": {"highest_mode_slope_cm-1_per_GPa": 4.6, "highest_mode_gruneisen_parameter": 0.91, "least_gruneisen_parameter_of_modes_from_50_cm-1": -0.71, "modes": [{"frequency_cm-1": 100, "symmetry": "Au", "allowed_in": "infrared", "gruneisen_parameter": 1.8, "slope_cm-1_per_GPa": 1.0, "kinetic_energy_and_motion": "Ti 81%"}, {"frequency_cm-1": 176, "symmetry": "Bg", "allowed_in": "Raman", "gruneisen_parameter": 1.34, "slope_cm-1_per_GPa": 1.3, "kinetic_energy_and_motion": "Al 64%, O 36%"}, {"frequency_cm-1": 201, "symmetry": "Bu", "allowed_in": "infrared", "gruneisen_parameter": 0.3, "slope_cm-1_per_GPa": 0.3, "kinetic_energy_and_motion": "Ti 37%, O 37%, Al 26%"}, {"frequency_cm-1": 206, "symmetry": "Ag", "allowed_in": "Raman", "gruneisen_parameter": -0.71, "slope_cm-1_per_GPa": -0.8, "kinetic_energy_and_motion": "O 80%, Al 20%"}, {"frequency_cm-1": 249, "symmetry": "Au", "allowed_in": "infrared", "gruneisen_parameter": 0.55, "slope_cm-1_per_GPa": 0.8, "kinetic_energy_and_motion": "Al 66%, O 34%"}, {"frequency_cm-1": 259, "symmetry": "Bg", "allowed_in": "Raman", "gruneisen_parameter": 1.1, "slope_cm-1_per_GPa": 1.6, "kinetic_energy_and_motion": "Al 71%, O 29%"}, {"frequency_cm-1": 266, "symmetry": "Ag", "allowed_in": "Raman", "gruneisen_parameter": 0.72, "slope_cm-1_per_GPa": 1.1, "kinetic_energy_and_motion": "Al 73%, O 27%"}, {"frequency_cm-1": 275, "symmetry": "Bu", "allowed_in": "infrared", "gruneisen_parameter": -0.41, "slope_cm-1_per_GPa": -0.6, "kinetic_energy_and_motion": "O 78%, Al 20%"}, {"frequency_cm-1": 297, "symmetry": "Au", "allowed_in": "infrared", "gruneisen_parameter": 1.73, "slope_cm-1_per_GPa": 2.9, "kinetic_energy_and_motion": "O 92%"}, {"frequency_cm-1": 304, "symmetry": "Bu", "allowed_in": "infrared", "gruneisen_parameter": 0.88, "slope_cm-1_per_GPa": 1.5, "kinetic_energy_and_motion": "O 54%, Ti 31%"}, {"frequency_cm-1": 323, "symmetry": "Ag", "allowed_in": "Raman", "gruneisen_parameter": 0.34, "slope_cm-1_per_GPa": 0.6, "kinetic_energy_and_motion": "O 76%, Al 24%"}, {"frequency_cm-1": 334, "symmetry": "Bu", "allowed_in": "infrared", "gruneisen_parameter": 1.21, "slope_cm-1_per_GPa": 2.3, "kinetic_energy_and_motion": "O 53%, Al 37%"}, {"frequency_cm-1": 335, "symmetry": "Ag", "allowed_in": "Raman", "gruneisen_parameter": 0.36, "slope_cm-1_per_GPa": 0.7, "kinetic_energy_and_motion": "O 62%, Al 38%"}, {"frequency_cm-1": 359, "symmetry": "Au", "allowed_in": "infrared", "gruneisen_parameter": 1.59, "slope_cm-1_per_GPa": 3.2, "kinetic_energy_and_motion": "O 81%, Al 19%; stretches Al–O"}, {"frequency_cm-1": 396, "symmetry": "Bg", "allowed_in": "Raman", "gruneisen_parameter": 1.2, "slope_cm-1_per_GPa": 2.7, "kinetic_energy_and_motion": "O 97%"}, {"frequency_cm-1": 397, "symmetry": "Ag", "allowed_in": "Raman", "gruneisen_parameter": 1.18, "slope_cm-1_per_GPa": 2.6, "kinetic_energy_and_motion": "Al 52%, O 48%"}, {"frequency_cm-1": 436, "symmetry": "Bg", "allowed_in": "Raman", "gruneisen_parameter": 0.82, "slope_cm-1_per_GPa": 2.0, "kinetic_energy_and_motion": "O 98%"}, {"frequency_cm-1": 458, "symmetry": "Bu", "allowed_in": "infrared", "gruneisen_parameter": 1.04, "slope_cm-1_per_GPa": 2.7, "kinetic_energy_and_motion": "O 86%"}, {"frequency_cm-1": 460, "symmetry": "Ag", "allowed_in": "Raman", "gruneisen_parameter": 2.07, "slope_cm-1_per_GPa": 5.3, "kinetic_energy_and_motion": "O 62%, Al 38%"}, {"frequency_cm-1": 481, "symmetry": "Bu", "allowed_in": "infrared", "gruneisen_parameter": 1.61, "slope_cm-1_per_GPa": 4.3, "kinetic_energy_and_motion": "Al 52%, O 39%; stretches Al–O"}, {"frequency_cm-1": 517, "symmetry": "Bu", "allowed_in": "infrared", "gruneisen_parameter": 0.99, "slope_cm-1_per_GPa": 2.9, "kinetic_energy_and_motion": "Ti 37%, O 33%, Al 30%"}, {"frequency_cm-1": 540, "symmetry": "Ag", "allowed_in": "Raman", "gruneisen_parameter": 1.13, "slope_cm-1_per_GPa": 3.4, "kinetic_energy_and_motion": "O 65%, Al 35%"}, {"frequency_cm-1": 548, "symmetry": "Au", "allowed_in": "infrared", "gruneisen_parameter": 1.21, "slope_cm-1_per_GPa": 3.7, "kinetic_energy_and_motion": "O 71%, Al 29%; stretches Al–O"}, {"frequency_cm-1": 565, "symmetry": "Bg", "allowed_in": "Raman", "gruneisen_parameter": 1.29, "slope_cm-1_per_GPa": 4.1, "kinetic_energy_and_motion": "O 73%, Al 27%; stretches Al–O"}, {"frequency_cm-1": 576, "symmetry": "Ag", "allowed_in": "Raman", "gruneisen_parameter": 0.81, "slope_cm-1_per_GPa": 2.6, "kinetic_energy_and_motion": "O 54%, Al 46%"}, {"frequency_cm-1": 578, "symmetry": "Bu", "allowed_in": "infrared", "gruneisen_parameter": 0.9, "slope_cm-1_per_GPa": 2.9, "kinetic_energy_and_motion": "Al 62%, O 25%"}, {"frequency_cm-1": 590, "symmetry": "Bu", "allowed_in": "infrared", "gruneisen_parameter": 1.64, "slope_cm-1_per_GPa": 5.4, "kinetic_energy_and_motion": "O 71%, Al 25%; stretches Al–O"}, {"frequency_cm-1": 658, "symmetry": "Ag", "allowed_in": "Raman", "gruneisen_parameter": 1.59, "slope_cm-1_per_GPa": 5.9, "kinetic_energy_and_motion": "O 83%, Al 17%; stretches Al–O"}, {"frequency_cm-1": 706, "symmetry": "Bu", "allowed_in": "infrared", "gruneisen_parameter": 1.41, "slope_cm-1_per_GPa": 5.6, "kinetic_energy_and_motion": "O 72%, Al 28%; stretches Al–O"}, {"frequency_cm-1": 736, "symmetry": "Ag", "allowed_in": "Raman", "gruneisen_parameter": 1.11, "slope_cm-1_per_GPa": 4.6, "kinetic_energy_and_motion": "O 83%, Al 17%; stretches Al–O"}, {"frequency_cm-1": 762, "symmetry": "Bu", "allowed_in": "infrared", "gruneisen_parameter": 0.93, "slope_cm-1_per_GPa": 4.0, "kinetic_energy_and_motion": "O 87%; stretches Al–O"}, {"frequency_cm-1": 802, "symmetry": "Bu", "allowed_in": "infrared", "gruneisen_parameter": 1.12, "slope_cm-1_per_GPa": 5.0, "kinetic_energy_and_motion": "O 76%, Al 18%; stretches Al–O"}, {"frequency_cm-1": 807, "symmetry": "Bg", "allowed_in": "Raman", "gruneisen_parameter": 1.31, "slope_cm-1_per_GPa": 5.9, "kinetic_energy_and_motion": "O 67%, Al 33%; stretches Al–O"}, {"frequency_cm-1": 807, "symmetry": "Ag", "allowed_in": "Raman", "gruneisen_parameter": 0.84, "slope_cm-1_per_GPa": 3.8, "kinetic_energy_and_motion": "O 83%, Al 17%; stretches Al–O"}, {"frequency_cm-1": 809, "symmetry": "Au", "allowed_in": "infrared", "gruneisen_parameter": 1.3, "slope_cm-1_per_GPa": 5.9, "kinetic_energy_and_motion": "O 68%, Al 32%; stretches Al–O"}, {"frequency_cm-1": 895, "symmetry": "Ag", "allowed_in": "Raman", "gruneisen_parameter": 0.91, "slope_cm-1_per_GPa": 4.6, "kinetic_energy_and_motion": "O 75%, Al 25%; stretches Al–O"}], "bulk_modulus_GPa": 178, "percent_change_of_axes_for_1_percent_of_volume": {"a": 0.52, "b": 0.2, "c": 0.23}}, "structure": {"cell": {"a": 11.724, "b": 2.935, "c": 9.248, "beta": 123.82}, "sites": [["Al", "4i", 0.238, 0, 0.6323], ["Al", "4i", 0.4631, 0, 0.2892], ["Ti", "2a", 0, 0, 0], ["O", "4i", 0.1047, 0, 0.6846], ["O", "4i", 0.1702, 0, 0.2259], ["O", "4i", 0.3564, 0, 0.5435], ["O", "4i", 0.439, 0, 0.0834]], "relaxed_in": "r²SCAN", "starting_structure": "a calculated one, made by putting other elements into a structure from the Materials Project or the Crystallography Open Database and relaxing it with the learned potential PET-OMat"}, "ground_state": {"method": "r²SCAN", "program": "dft", "energy_above_hull_meV_per_atom": 21, "magnetic_order": "none"}, "notes_on_the_results": {"notes": ["A separate calculation of its harmonic spectrum, by frozen waves, found no imaginary mode at its own wavevectors."]}, "run_times": {"this_property": ["r²SCAN relaxation in a fixed cell, 7 runs (13 atoms, 300 k-points): from 7 s (2 steps) to 19 s (5 steps) on 16 vCPUs (AMD EPYC), summing to 88 s.", "r²SCAN DFPT Γ-point phonons with their ground state, 3 runs (13 atoms, 108 k-points): 15 to 16 s each on 16 vCPUs (AMD EPYC), summing to 46 s.", "Together these used 36 vCPU-minutes."]}}